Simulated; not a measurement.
{"formula": "K2Na2Sb2F10·3H2O", "space_group": "Cmcm", "property": "band gap", "method": {"name": "HSE06, without phonons or spin–orbit coupling, but for the values that name the coupling", "program": "dft"}, "notes": ["The change that spin–orbit coupling makes to the gap is from HSE06 made self-consistent with it.", "Coordinates of k are in the reciprocal axes of the conventional cell."], "values": {"band_gap_eV": 6.06, "gap_type": "indirect", "valence_top_at": "zone-boundary point k = (0, 1, 0)", "conduction_bottom_at": "zone-boundary point k = (0.5, 0.5, 0)", "least_direct_gap_eV": 6.13, "least_direct_gap_at": "zone-boundary point k = (0.5, 0.5, 0)", "band_gap_with_spin_orbit_eV": 6.03, "least_direct_gap_with_spin_orbit_eV": 6.1}, "structure": {"cell": {"a": 8.488, "b": 8.591, "c": 17.303}, "sites": [["K", "8e", 0.2379, 0, 0], ["Na", "8f", 0, 0.2598, 0.1164], ["Sb", "8f", 0, 0.259, 0.6319], ["O", "4c", 0, 0.3223, 0.25], ["O", "8g", 0.2376, 0.0152, 0.25], ["H", "8g", 0.0923, 0.3907, 0.25], ["H", "16h", 0.169, 0.0268, 0.2056], ["F", "8f", 0, 0.0055, 0.6282], ["F", "8f", 0, 0.2149, 0.5185], ["F", "8f", 0, 0.4826, 0.5893], ["F", "16h", 0.2384, 0.2527, 0.6033]], "relaxed_in": "r²SCAN", "starting_structure": "a measured one from the Crystallography Open Database"}, "ground_state": {"method": "r²SCAN", "program": "dft", "energy_above_hull_meV_per_atom": 0, "band_gap_eV": 5.23, "band_gap_with_spin_orbit_eV": 5.2, "magnetic_order": "none"}, "notes_on_the_results": {"notes": ["The remaining notes are on the crystal's structure and ground state.", "The crystal's relaxation began in space group P2_1/m with 50 atoms in the primitive cell, and ended within 0.03 Å of the higher symmetry of space group Cmcm."], "on_the_method": {"known_error": "In our tests on 19 crystals other than halides to which it gave over 6 eV, HSE06 missed the measured gap, mostly an edge of absorption, by 0.65 eV on average, and was usually too narrow."}}, "run_times": {"this_property": ["HSE06 single point with band energies (50 atoms, 12 k-points, bands at 7 k-points): 41 s on 32 vCPUs (AMD EPYC).", "HSE06 single point with band energies (50 atoms, 9 k-points, bands at 2 k-points): 32 s on 16 vCPUs (AMD EPYC).", "HSE06+SOC single point with band energies (50 atoms, 9 k-points, bands at 2 k-points): 2.3 min on 32 vCPUs (AMD EPYC).", "Together these used 1.7 vCPU-hours."]}}